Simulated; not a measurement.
{"formula": "CaPtGeSi2", "space_group": "I4mm", "property": "optical response and colour of a metal", "method": {"name": "r²SCAN", "program": "dft", "known_error": "In our tests on 21 metals, its reflectance near 633 nm missed the measured one by 4 percentage points in the median, but by 19 to 28 in copper, TiN and AuAl₂, and in an earlier test by 38 in VN."}, "notes": ["The spectrum is that of independent particles, without local fields or spin–orbit coupling. The free electrons' damping isn't calculated, but taken as 0.1 eV. The transitions between bands are smeared by 0.1 eV, and their lifetimes, which would smooth peaks and dips, are left out.", "A reflectance is a flat surface's at normal incidence, and the colour is that of its mirror reflection in daylight. They and ε are means over polarisations. The film is free-standing and has that mean ε, and the sunlight is AM1.5G. The sphere is far smaller than the wavelength, and a value for a range is a mean over photon energy. The dip is the lowest clear local minimum from 390 to 750 nm, and its place is only rough.", "The lowest plasmon is taken as the first energy at which ε₁ rises through zero with an ε₂ under 2, or under 5 if that zero is sharp. The strongest peak of energy loss can lie far higher. Over 8 eV ε₁ often grazes zero, so the plasmon can be many eV wide, and another zero could have counted. Its energy hasn't been tested against measurement."], "values": {"unscreened_plasma_energy_of_free_electrons_eV": 4.52, "least_unscreened_plasma_energy_over_polarisations_eV": 4.05, "polarisation_of_plasmon_and_onset": "across c", "lowest_plasmon_eV": 16.44, "interband_onset_eV": null, "reflectance_percent": {"450 nm": 51, "550 nm": 47, "633 nm": 51, "650 nm": 52}, "permittivity_at_633_nm": {"ε1": 0.75, "ε2": 13}, "dip_in_reflectance": {"wavelength_nm": 500, "reflectance_percent": 46}, "interband_ε2": {"0.5 eV": 36, "0.75 eV": 62, "1 eV": 41, "1.25 eV": 35, "1.5 eV": 20, "2 eV": 13, "3 eV": 17, "5 eV": 7.7}, "colour_CIELAB": {"L*": 75, "a*": 4, "b*": -3, "C*": 5}, "sunlight_absorbed_by_an_opaque_piece_percent": 42, "daylight_through_a_10_nm_film_percent": 31, "width_of_hyperbolic_range_eV": 0.0, "absorption_of_a_small_sphere_in_water_um2_per_um3": {"400 to 700 nm": 14, "700 to 1350 nm": 5.1}, "mean_interband_ε2_from_800_to_2500_nm": 41}, "structure": {"cell": {"a": 4.285, "c": 9.996}, "sites": [["Ca", "2a", 0, 0, 0], ["Pt", "2a", 0, 0, 0.3488], ["Ge", "2a", 0, 0, 0.5962], ["Si", "4b", 0, 0.5, 0.2416]], "relaxed_in": "r²SCAN", "starting_structure": "a calculated one from the Open Quantum Materials Database"}, "ground_state": {"method": "r²SCAN", "program": "dft", "energy_above_hull_meV_per_atom": 56, "magnetic_order": "none"}, "notes_on_the_results": {"notes": ["The free electrons' plasma energy is 4.52 eV (4.7 across c and 4.0 along c). The plasmon is given for light polarised across c, where the crystal conducts best. That polarisation's ε₁ first rises through zero at 0.56 eV, but with an ε₂ of 64 that is too damped to count as a plasmon. The lowest zero that is sharp, or has little loss, is the plasmon at 16.44 eV.", "Up to 8 eV, the mean ε₂ of the transitions between bands has local peaks of 63 at 0.8 eV and 19 at 2.7 eV. For light polarised across c, the ε₂ of the transitions between bands is already over 1 at 0.3 eV, the lowest energy that is looked at, so no onset is given. A clear window, in which it stays under 1 just above the plasmon, is looked for only where the plasmon lies under 5 eV.", "At 633 nm, by axis, ε is −5.0 + 14i across c and 12 + 12i along c. Depending on the polarisation, it reflects 56% across c and 40% along c, a contrast of 16 points.", "The absorption of a small sphere of it in water has no strong, clear peak between 0.5 and 5 eV, but rises to 70 μm² per μm³ by 5 eV. The sphere's plasmon needs ε₁ near −3.5 and a small ε₂.", "From 1.10 eV to 2.30 eV, ε₁ is negative for one polarisation and positive for another, and that is the widest of several such stretches. But to count as hyperbolic it has to be larger in size than ε₂ in both, and no such range is 0.05 eV wide. Within that stretch it comes nearest at 1.71 eV, where ε is −14 + 16i across c and 8.5 + 9.8i along c."]}, "run_times": {"this_property": ["r²SCAN single point with independent-particle optics (5 atoms, 600 k-points, 64 bands, k·p interpolation between the k-points): 33 s on 4 vCPUs (AMD EPYC)."]}}